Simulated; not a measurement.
{"formula": "Ti2AlC", "space_group": "R3m", "property": "electron–phonon coupling and superconductivity", "method": {"name": "Harmonic phonons and their coupling to the electrons by linear response in r²SCAN, without spin–orbit coupling, and then the isotropic Eliashberg equations, with an assumed μ* of 0.13, the conventional value (arXiv:cond-mat/9604124), which we take at the phonons' root mean square energy", "program": "dft", "known_error": "In our tests on 39 superconductors it gave 0.3 to 5.5 times the measured transition temperature, and typically 1.3 times, on 20 its λ was typically 1.5 times the value inferred from experiment, and a few metals that hardly superconduct, or don't, got transitions of up to 12 K."}, "notes": ["The mesh of phonons stands for a supercell 11 Å wide. The electrons' smearing of 0.4 eV, with which the phonons were calculated, can hide a weak charge-density wave. For the sums over the Fermi surface, the phonons and their coupling were interpolated onto a much denser mesh.", "A transition temperature of zero means that none was found down to 0.1 K."], "caution": "Some of these results are doubtful; see the notes after them.", "values": {"electron_phonon_coupling_lambda": 0.16, "lambda_by_the_element_that_moves": {"Ti": 0.09, "Al": 0.05, "C": 0.03}, "three_lowest_branches_share_of_lambda_percent": 32, "most_strongly_coupled_share_of_the_zone_that_gives_half_of_lambda_percent": 39, "superconducting_temperature_K": 0.0, "superconducting_temperature_at_other_mu_star_K": {"0.10": 0, "0.16": 0}, "superconducting_temperature_anisotropic_K": 0.0, "sommerfeld_coefficient_with_phonon_enhancement_mJ_per_K2_per_mol_of_formula_units": 3.2, "states_of_both_spins_at_fermi_level_per_eV_per_atom": 0.29, "plasma_energy_eV": 3.6, "root_mean_square_fermi_speed_1e6_m_per_s": 0.49, "coupling_weighted_logarithmic_mean_phonon_energy_meV": 34, "coupling_weighted_root_mean_square_phonon_energy_meV": 42, "lambda_times_mean_square_phonon_energy_meV2": 280, "phonon_energy_below_which_half_of_lambda_lies_meV": 33, "highest_phonon_energy_meV": 85}, "measured": ["Measured on Ti2AlC (MAX phase, P63/mmc): Sommerfeld coefficient 1.15 mJ/(K²·mol of atoms) (low-temperature heat capacity)."], "structure": {"cell": {"a": 3.049, "c": 20.66}, "sites": [["Ti", "3a", 0, 0, 0], ["Ti", "3a", 0, 0, 0.2224], ["Al", "3a", 0, 0, 0.4446], ["C", "3a", 0, 0, 0.6119]], "relaxed_in": "r²SCAN", "starting_structure": "a calculated one from the Alexandria database"}, "ground_state": {"method": "r²SCAN", "program": "dft", "energy_above_hull_meV_per_atom": 27, "magnetic_order": "none"}, "notes_on_the_results": {"notes": ["The density of states is averaged over much less than 0.1 eV, and a mean over that range differs from it.", "With an eighth of the points on the mesh for the Fermi surface, λ comes out within 1%. The full mesh's density of states is within 3% of the converged one. The phonons' own mesh wasn't refined. The phonons were calculated directly at none of the wavevectors that would double the primitive cell, so an instability there could be missed.", "The remaining notes are on the crystal's structure and ground state.", "The crystal lies 27 meV per atom above another structure of this formula, one from the Materials Project in space group P6_3/mmc."]}, "run_times": {"this_property": ["r²SCAN single point (4 atoms, 200 k-points): 7 s on 4 vCPUs (Intel Xeon).", "r²SCAN relaxation (4 atoms, 722 k-points, 3 steps): 7 s on 4 vCPUs (AMD EPYC).", "r²SCAN relaxation (4 atoms, 4,624 k-points, 3 steps): 12 s on 16 vCPUs (Intel Xeon).", "r²SCAN DFPT electron–phonon coupling with its ground state, Boltzmann resistivity and Eliashberg equations (4 atoms, 675 k-points, 25-point q-mesh, 12,800-point fine k- and q-mesh): 14 min on 16 vCPUs (AMD EPYC).", "Together these used 3.9 vCPU-hours."]}}